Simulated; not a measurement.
{"formula": "BaPtSi3", "space_group": "I4mm", "property": "phonon-limited electrical resistivity", "method": {"name": "Harmonic phonons and their coupling to the electrons by linear response in r²SCAN, without spin–orbit coupling, and then the Boltzmann equation, whose result our own script scales to the converged plasma energy", "program": "dft", "known_error": "In our tests it gave 0.35 to 1.6 times the measured resistivities of 37 compounds, and typically 0.85 times."}, "notes": ["The mesh of phonons stands for a supercell 13 Å wide. The electrons' smearing of 0.4 eV, with which the phonons were calculated, can hide a weak charge-density wave. For the sums over the Fermi surface, the phonons and their coupling were interpolated onto a much denser mesh.", "The resistivity that is given without an axis is the inverse of the conductivity's mean over directions, the mean free path is a mean too, and the plasma energy a root mean square.", "Spin–orbit coupling is left out, which may matter with Pt.", "In our tests on 20 superconductors, λ in r²SCAN was typically 1.5 times the value inferred from experiment."], "caution": "Some of these results are doubtful; see the notes after them.", "values": {"resistivity_300K_microohm_cm": 26, "resistivity_by_axis_300K_microohm_cm": {"a": 22, "c": 39}, "resistivity_rise_300K_percent_per_K": 0.39, "resistivity_77K_microohm_cm": 3.1, "resistivity_of_8nm_wire_along_best_of_three_axes_300K_microohm_cm": 38, "current_weighted_mean_free_path_300K_nm": 6.9, "drude_lifetime_300K_fs": 8.7, "electronic_thermal_conductivity_by_wiedemann_franz_300K_W_per_m_K": 28, "plasma_energy_eV": 4.7, "plasma_energy_by_axis_eV": {"a": 5.1, "c": 3.8}, "root_mean_square_fermi_speed_1e6_m_per_s": 0.71, "states_of_both_spins_at_fermi_level_per_eV_per_atom": 0.33, "electron_phonon_coupling_lambda": 0.52, "transport_electron_phonon_coupling": 0.51, "phonon_energy_below_which_half_of_the_transport_coupling_lies_meV": 24, "phonon_energy_below_which_half_of_the_resistivity_at_77K_lies_meV": 14}, "measured": ["Measured: electron–phonon coupling constant 0.5 (BaNiSn3 type, by McMillan's formula, assuming mu* = 0.13).", "Measured: electron–phonon coupling constant 0.5 (BaNiSn3 type)."], "structure": {"cell": {"a": 4.423, "c": 10.081}, "sites": [["Ba", "2a", 0, 0, 0], ["Pt", "2a", 0, 0, 0.3513], ["Si", "2a", 0, 0, 0.6074], ["Si", "4b", 0, 0.5, 0.2444]], "relaxed_in": "r²SCAN", "starting_structure": "a calculated one from the Materials Project"}, "ground_state": {"method": "r²SCAN", "program": "dft", "energy_above_hull_meV_per_atom": 14, "magnetic_order": "none"}, "notes_on_the_results": {"notes": ["In μΩ cm, the resistivity is 1207 times the transport coupling, λ_tr, over the square of the plasma energy in eV, times 0.92 for how fully 300 K excites the phonons, and times 0.99 for the rest: the current favours the states that scatter least, and the bands change within kT of the Fermi level. The rise with temperature and the value at 77 K are by Ziman's formula, which at 77 K lay 10 to 80% above the full Boltzmann equation in our tests.", "The wire is a square one along a, the best of three directions at right angles, whose walls scatter every electron diffusely. Wires in other directions may differ: in our two tests on cubic metals, they gave up to 7% more in NiAl, and about twice as much in ReO₃.", "The mean free path isn't scaled to the converged plasma energy, and its convergence with the mesh for the Fermi surface wasn't checked. With an eighth of the points on the mesh for the Fermi surface, the resistivity comes out within 1%, and the wire's differs by under 1%. The full mesh's density of states is within 3% of the converged one. The phonons' own mesh wasn't refined. At q = (0.5, 0, 0.5) in the reciprocal axes of the cell that is given, where a distortion would double the primitive cell, the phonons are merely interpolated, so an instability there could be missed."]}, "run_times": {"this_property": ["r²SCAN single point, 2 runs (5 atoms): 6 s (5×5×5 k-mesh) and 7 s (864 k-points) on 4 vCPUs.", "r²SCAN relaxation (5 atoms, 400 k-points, 3 steps): 13 s on 4 vCPUs (Intel Xeon Platinum 8488C).", "r²SCAN DFPT electron–phonon coupling with its ground state, Boltzmann resistivity and Eliashberg equations (5 atoms, 432 k-points, 16-point q-mesh, 8,192-point fine k- and q-mesh): 40 min on 16 vCPUs (AMD EPYC).", "Together these used 11 vCPU-hours."]}}